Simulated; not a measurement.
{"formula": "Ra2EuSbO6", "space_group": "Fm-3m", "property": "electric field gradients and quadrupole couplings", "method": {"name": "r²SCAN", "program": "dft", "known_error": "In our tests on 74 crystals, none a known magnet or with a U, 83 quadrupole couplings lay typically 10% from the measured ones, but small ones can be far off, and in four salts with nearly degenerate d orbitals Fe's Mössbauer splittings were mostly 1.6 to 3 times too large."}, "notes": ["The gradients are for atoms at rest. Vzz is the tensor's principal value of largest size. A coupling is the size of eQVzz/h, for the isotope's tabulated quadrupole moment Q (Stone, IAEA, INDC(NDS)-0833, 2021).", "Spin–orbit coupling is left out, which can move the gradients at and beside Eu and Sb. In our tests it moved some heavy elements' by next to nothing, and Bi's in Bi₂Se₃ by over half.", "We haven't compared a gradient at Ra with measurement, so the known error doesn't cover it.", "The gradients are those of the magnetic state, whose order, uneven filling of the orbitals or slight distortion can give a site a gradient or an asymmetry that the structure's symmetry forbids. Where it makes a site's atoms differ, the largest is given. An NQR line leaves out the hyperfine field of that order, which would split it.", "The remaining notes are on the crystal's structure and ground state.", "Nearly all the compounds of Ra from which the hull is built are copies of like elements' compounds, so a missing competing phase is likelier than usual.", "r²SCAN puts Eu's filled 4f levels too high, which narrows the gap of a compound of divalent Eu or closes it, and its volume can be 5% too small. It also binds trivalent Eu too weakly, by about 0.6 eV for each Eu atom beyond its usual error, in our test against measurement.", "Beside the open 4f shell of trivalent Ce, Eu or Yb, the gap in r²SCAN usually opens at the 4f levels, and was 4 to 8 times too narrow in our tests on five oxides.", "r²SCAN can choose the wrong magnetic order, or give one to a crystal that really has none."], "caution": "The crystal's structure or ground state is in some doubt; see the notes after the results.", "structure": {"cell": {"a": 8.598}, "sites": [["Ra", "8c", 0.25, 0.25, 0.25], ["Eu", "4a", 0, 0, 0], ["Sb", "4b", 0.5, 0.5, 0.5], ["O", "24e", 0.2668, 0, 0]], "relaxed_in": "r²SCAN", "starting_structure": "a guess, made by putting other elements into another crystal's structure, with its cell estimated from like compounds, by learned potentials and a fit to DFT's volumes"}, "values": {"sites": {"Ra": {"Vzz_1e21_V_per_m2": -0.32, "asymmetry": 0.0}, "Eu": {"Vzz_1e21_V_per_m2": null}, "Sb": {"Vzz_1e21_V_per_m2": -0.051, "asymmetry": 0.0, "isotope": "121Sb", "quadrupole_coupling_size_MHz": 0.665, "highest_NQR_line_MHz": 0.2}, "O": {"Vzz_1e21_V_per_m2": 7.22, "asymmetry": 0.05, "Vzz_axis": "along ⟨100⟩ (towards a neighbouring Sb)", "isotope": "17O", "quadrupole_coupling_size_MHz": 4.47, "highest_NQR_line_MHz": 1.34}}}, "ground_state": {"method": "r²SCAN", "program": "dft", "energy_above_hull_meV_per_atom": 0, "magnetic_order": "ferromagnetic"}, "notes_on_the_results": {"notes": ["In 10²¹ V/m², Vzz comes out as −0.75 (asymmetry 0.00) at Eu. That isn't given as a value, since the f shell isn't half full, and this calculation can't be relied on for which of its orbitals are filled.", "Among the atoms of O, Vzz lies along 3 different directions.", "By Löwdin's projections, O's p orbital along the axis of Vzz holds 1.54 electrons, and the two across it 1.74 each on average. These counts move charge from anions to cations, so they compare only between sites with like neighbours, and to about 0.03 electron. In our tests such counts followed large changes of a gradient, but not always those of about 10%.", "The remaining notes are on the crystal's structure and ground state.", "Its Eu has a moment of about 6 μB, which marks it as trivalent, or nearly so. The real trivalent ion has no moment in its ground state, since its orbital moment, which is left out here, cancels its spin. r²SCAN also puts its one empty majority-spin 4f level at or just above the Fermi level, which closes any real gap or makes it far too narrow.", "A distortion to a lower symmetry strains the crystal by up to 0.3%, which is averaged out in the structure that is given."]}, "run_times": {"this_property": ["r²SCAN single point with electric field gradients (10 atoms, 6×6×6 k-mesh, spin-polarised): 42 s on 4 vCPUs (Intel Xeon).", "r²SCAN single point (10 atoms, 6×6×6 k-mesh, spin-polarised): 80 s on 4 vCPUs (Intel Xeon).", "Together these used 8.1 vCPU-minutes."]}}